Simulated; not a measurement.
{"formula": "Ba3Al2Si2", "space_group": "Immm", "property": "vacancy", "of": {"defect": "Al vacancy", "charge": 0}, "method": {"name": "r²SCAN supercell, relaxed in a fixed cell", "program": "dft", "known_error": "In 25 pure metals the vacancy's energy was 0.3 eV from the measured one on average and up to 1.1 eV off; no alloy or metallic compound was checked, and of magnetic compounds only two oxides, whose O vacancies were 0.3 and 0.9 eV too high."}, "notes": ["It is in a supercell of 56 atoms that repeats every 10.0 Å.", "Its cell was run without spin, so no moment was looked for.", "In the compound the chemical potential of Al is at most its element's, and wherever it is lower, the vacancy costs less by as much."], "caution": "The crystal's structure or ground state is in some doubt; see the notes after the results.", "values": {"formation_energy_with_its_atom_put_in_its_element_eV": 1.61, "the_same_with_no_atom_moved_eV": 2.02, "element_as": "fcc Al (space group Fm-3m)", "change_of_net_moment_muB": null}, "structure": {"cell": {"a": 4.309, "b": 5.149, "c": 19.971}, "sites": [["Ba", "2a", 0, 0, 0], ["Ba", "4j", 0.5, 0, 0.1846], ["Al", "4i", 0, 0, 0.4348], ["Si", "4j", 0.5, 0, 0.3667]], "relaxed_in": "r²SCAN", "starting_structure": "a measured one from the Crystallography Open Database"}, "ground_state": {"method": "r²SCAN", "program": "dft", "energy_above_hull_meV_per_atom": 0, "magnetic_order": "none"}, "notes_on_the_results": {"notes": ["Relaxing moves the nearest atoms: 2 Si by 0.23 Å outwards; 1 Al by 0.24 Å outwards.", "A learned potential (PET-OMat) gave DFT its first guess, and found no other low minimum by pushing the atoms around this vacancy.", "The remaining notes are on the crystal's structure and ground state.", "Its volume ends 6% larger than in the measured structure from which it began, which is beyond the usual error."]}, "run_times": {"this_property": ["The learned potential PET-OMat, relaxations of a supercell with a vacancy (55 atoms, 1 defect position): 37 s on 16 vCPUs (AMD EPYC).", "r²SCAN relaxation in a fixed cell, 2 runs (8 k-points, 5 steps): 18 s (56 atoms) and 25 s (55 atoms) on 16 vCPUs (AMD EPYC).", "r²SCAN single point, 3 runs: from 10 s (55 atoms, 8 k-points) to 90 s (55 atoms, 108 k-points) on 16 vCPUs (AMD EPYC), summing to 2.0 min.", "r²SCAN single point (7 atoms, 64 k-points): 7 s on 4 vCPUs (AMD EPYC).", "Together these used 54 vCPU-minutes.", "Its runs, timed or not, include those on the perfect crystal, but not any shared ones behind its element's energy."]}}